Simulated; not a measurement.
{"fragment": "SiFCH3", "formula": "SiCH3F", "face": "hexagonal MoSi₂(10-11)", "about": "Part of a network of reactions for the thermal atomic layer deposition of MoSi2 on itself. The slab was cut from the crystal at rev-vdW-DF2's lattice (a = 4.612, c = 6.600 Å), and is 6.8 Å thick, with its lowest 45% of atoms held and Si outermost. In rev-vdW-DF2 it had the lowest surface energy, by only 0.7%, of 24 endings of 6 low-index faces that aren't polar, each in its smallest cell, at chemical potentials midway between those of the film's equilibria with its two neighbouring solids. In rev-vdW-DF2's tests of this slab with Cl, CO and an adatom, a finer k-mesh than the energies' moved an energy of adsorption by up to 0.02 eV (1.5%), a wider cell (where the site was the same) by 0.02 eV (1.3%), and more held layers by 0.03 eV (2.0%), where the percentages are of those energies' mean size. The solid MoSi2 of a cycle's reactions is the usual form, against which this one's static energy is +0.028 eV an atom in rev-vdW-DF2. The film is taken to be this form of the crystal, though it may grow in another, or be amorphous.", "method": "Plane-wave PAW DFT. rev-vdW-DF2 made the structures and vibrations, from starts that learned potentials proposed, and r²SCAN+rVV10, optB88-vdW and RPBE are single points on those structures. optB88-vdW is close kin to rev-vdW-DF2, so their agreement shows little, and RPBE has no dispersion, so it binds large fragments too weakly. A star marks what is adsorbed. Each fragment is alone in its cell on a clean face, where a film that grows is crowded and rough. Energies are electronic, with no zero-point energy unless they say so. The slab is Mo18Si42, with its lowest 27 atoms held, in a cell of 1.07 nm² by 22.5 Å, with a dipole correction. Its k-mesh is 2×2 shifted for structures and 3×3 for energies, which are extrapolated from a Gaussian smearing of 0.2 eV. Each energy had a search for lower electronic states. rev-vdW-DF2's also tested for a magnet, and the other methods have spin only where it found one. Free molecules and solids were relaxed in rev-vdW-DF2 too, in cells and meshes of their own, and each method has one cutoff for them and the slab. Atoms count as bonded within 1.22 times the sum of their covalent radii plus 0.1 Å, and hollows of different stacking aren't told apart. Wavenumbers are with the slab held still, so by the reduced mass the stretch of a bond to one of its atoms is too low, by up to about half where that atom is much the lighter.", "search": "The learned potential PET-MAD relaxed 112 starts, which were made by docking it at random sites. It then tried 64 changes to the lowest. Another learned potential relaxed 144 more starts. DFT relaxed 5 of the proposed structures.", "known_errors": ["Against 9 binding energies of H, O and small molecules on Ru, Rh and Ir, derived from measurements, the mean absolute error was 0.33 eV (29% of the mean size) in rev-vdW-DF2, 0.49 (43%) in r²SCAN+rVV10, 0.33 (29%) in optB88-vdW and 0.29 (25%) in RPBE. In rev-vdW-DF2, all of them were too strong. RPBE's error is mostly that of NH₃ and two alkanes, which it binds too weakly or not at all. In rev-vdW-DF2, 7 differences between them of over 0.2 eV (0.61 on average) were 25% off, and 100% had the right sign. So rev-vdW-DF2 missed our pass mark (0.2 eV and 25%, with differences under 50% off and 85% right in sign). Trends between faces are barely tested. No measured case had a halogen, a precursor or a large ligand, or was on Mo or a compound.", "A random 75 early fragments were searched again, about three times as hard and from another seed. In rev-vdW-DF2 that found a state over 0.1 eV lower (3% of a mean formation energy) in 6 of them, by at most 0.8 eV. The larger ones among them had had about 50 to 65 starts on PET-MAD, where later ones have 112."], "first_starts_that_became_something_else_on_PET-MAD": {"SiCH3* + F*": 8}, "formation_energy_eV": {"reaction": "CH4(g) + SiH4(g) + HF(g) → SiFCH3* + 3 H2(g)", "rev-vdW-DF2": -1.85, "r²SCAN+rVV10": -1.95, "optB88-vdW": -1.86, "RPBE": -1.06, "range": "0.89 eV, 53% of their mean size (0.10 eV without RPBE)", "signs": "agree"}, "in_rev-vdW-DF2": {"bonded": "Si to 1 Mo and 1 Si", "bonds_to_the_slab_Å": {"Si5–Si(s)": [2.47], "Si5–Mo(s)": [2.48]}, "own_bonds_Å": {"C1–H2": 1.1, "C1–H3": 1.1, "C1–H4": 1.1, "C1–Si5": 1.87, "Si5–F6": 1.63}, "bader_charge_e": 0.04, "bader_charges_e": {"C1": -0.73, "H2": 0.03, "H3": 0.03, "H4": 0.02, "Si5": 1.56, "F6": -0.87}, "work_function_eV": {"clean": 5.07, "with_it": 4.91}, "d_band_centre_of_the_bonded_atoms_when_clean_eV": -0.1, "largest_move_of_a_slab_atom_Å": 0.38, "wavenumbers_cm-1": "51 103 113 147 168 193 232 315 681 724 754 809 1223 1391 1392 2933 3006 3032", "poses_and_their_eV_above_it_on_the_structures_mesh": [["Si to 1 Mo and 1 Si", 0.0], ["Si to 1 Mo and 2 Si", 0.28], ["Si to 2 Si", 0.38]], "structure_Å": "C1 0.00 0.00 2.40; H2 0.94 0.45 2.75; H3 -0.64 -0.19 3.27; H4 0.24 -0.95 1.90; Si5 -0.85 1.19 1.23; F6 -1.41 2.34 2.24; Mo(s) -0.42 1.65 -1.18; Si(s) -2.80 0.19 0.10"}, "run_times": ["a search for a fragment's poses with the learned potential PET-MAD (66 atoms): 564 s on 16 vCPUs (Intel Xeon).", "relaxations with a learned potential, and not DFT (66 atoms): 33 s on one shared H100.", "rev-vdW-DF2 relaxation of a slab, 6 runs (60 to 66 atoms): 35 to 281 s each on 16 vCPUs (Intel Xeon).", "rev-vdW-DF2 single point on a slab, with a search for lower electronic states, 3 runs (60 to 66 atoms): 17 to 245 s each on 16 vCPUs (AMD EPYC).", "r²SCAN+rVV10 single point on a slab, with a search for lower electronic states, 2 runs (60 to 66 atoms): 61 to 77 s each on 16 vCPUs (AMD EPYC).", "optB88-vdW single point on a slab, with a search for lower electronic states, 2 runs (60 to 66 atoms): 57 to 101 s each on 16 vCPUs (Intel Xeon).", "RPBE single point on a slab, with a search for lower electronic states, 2 runs (60 to 66 atoms): 34 to 44 s each on 16 vCPUs (Intel Xeon).", "rev-vdW-DF2 force constants of an adsorbate by finite differences in the DFT code (66 atoms): 636 s on 16 vCPUs (Intel Xeon)."]}